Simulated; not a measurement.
{"formula": "NaOs2Br8", "space_group": "P-1", "property": "refractive index and optical absorption", "method": {"name": "r²SCAN+rVV10 by independent particles, moved to HSE06's gap, without excitons, local fields, phonons or spin–orbit coupling", "program": "dft", "known_error": "We have no test on magnets, and in our tests on 54 other crystals with direct gaps over 1.2 eV, it missed the refractive index measured below the gap by 3% on average."}, "notes": ["Spin–orbit coupling, which is left out, may change the gap and this spectrum.", "The onsets share the error of HSE06's gap. We have no test on such magnets, and in our tests on 44 magnetic insulators of 3d metals HSE06 missed the measured gap by 0.7 eV on average.", "The remaining notes are on the crystal's structure and ground state.", "r²SCAN+rVV10 can choose the wrong magnetic order, or give one to a crystal that really has none."], "caution": "Some of these results are doubtful; see the notes after them.", "structure": {"cell": {"a": 7.236, "b": 6.801, "c": 6.784, "alpha": 88.2, "beta": 106.71, "gamma": 106.06}, "sites": [["Na", "1a", 0, 0, 0], ["Os", "2i", 0.4488, 0.8317, 0.9569], ["Br", "2i", 0.138, 0.7888, 0.6767], ["Br", "2i", 0.237, 0.6884, 0.1756], ["Br", "2i", 0.2909, 0.296, 0.8034], ["Br", "2i", 0.3904, 0.1951, 0.3063]], "relaxed_in": "r²SCAN+rVV10", "starting_structure": "a calculated one from the Alexandria database"}, "values": {"refractive_index_at_long_wavelengths": 2.77, "electronic_permittivity": 7.66, "refractive_index_at_589_nm": 2.55, "refractive_index_at_589_nm_by_polarisation": {"at 21° from c": 2.32, "at 41° from a": 2.58, "along b": 2.76}, "birefringence_at_long_wavelengths": 0.305, "birefringence_at_589_nm": 0.433, "abbe_number": null, "onset_of_direct_absorption_at_1_per_μm_eV": 0.95, "onset_above_band_gap_eV": 0.06, "onset_of_direct_absorption_at_10_per_μm_eV": 1.02, "direct_absorption_at_589_nm_per_μm": 11, "efficiency_of_an_ideal_solar_cell_0.5_μm_thick_by_direct_absorption_percent": 25.0}, "ground_state": {"method": "r²SCAN+rVV10", "program": "dft", "energy_above_hull_meV_per_atom": 23, "magnetic_order": "antiferromagnetic"}, "notes_on_the_results": {"notes": ["Every transition is moved up by 0.60 eV, which makes the least direct gap 0.95 eV, as in HSE06. The band gap in HSE06 is 0.89 eV, and without phonons nothing is absorbed between the two.", "The transition across r²SCAN+rVV10's least direct gap is weak: its Kane energy 2|p|²/m is 0.07 eV, as a mean over polarisations. The first transition at that point whose mean Kane energy is 1 eV or more lies 2.48 eV higher. But absorption is strong just above that gap, so the transition across the least direct gap doesn't describe the edge.", "The polarisations' onsets lie close together: their spread, from where one reaches 1 per μm to where all do, is 0.08 eV.", "Up to 8 eV, the mean ε₂, smoothed by 0.1 eV, has peaks of 8.3 at 1.1 eV, 2.2 at 2.1 eV, 6.6 at 3.4 eV and 4.6 at 7.0 eV.", "Light of 589 nm lies above the direct gap, so the index there is the real part of a complex one, which we haven't tested and which can change fast with the wavelength. The mean index rises by 0.3584 from 656 to 486 nm, for an Abbe number of 4.3, which doesn't count, since the crystal absorbs at or near those wavelengths.", "Sunlight (AM1.5G) offers 52.1 mA/cm² above the band gap of 0.89 eV, of which a film 500 nm thick on a mirror, with no reflection at its front, absorbs 45.6 by direct transitions. With only the radiative loss of a perfect absorber with that gap, a film's efficiency would be 25.0%. That is as uncertain as the absorption near the edge.", "The shift exceeds the gap that it corrects, so the strength of the absorption near the edge is uncertain. Where that absorption is strong, the index is uncertain too, even at long wavelengths. In a magnet one shift for all transitions is crude, and those within an ion's own shell, which colour many such crystals, are missing. Local fields would lower the index and the absorption most for light polarised perpendicular to its chains. If p, d or f levels of Os form a band edge, spin–orbit coupling mixes them, which can brighten a weak or forbidden transition, though not one that parity forbids.", "The remaining notes are on the crystal's structure and ground state.", "The crystal's relaxation moved far from the starting structure.", "In r²SCAN+rVV10, a gap as narrow as this crystal's is often half the real one, or less."]}, "run_times": {"this_property": ["HSE06 single point with band energies, 3 runs (22 atoms, 12 k-points, spin-polarised): from 65 s (bands at 7 k-points) to 85 s (bands at 8 k-points) on 32 vCPUs (Intel Xeon), summing to 3.7 min.", "PBEsol+U single point, 5 runs (22 atoms, 4 k-points, spin-polarised): 18 to 28 s each on 4 vCPUs (Intel Xeon), summing to 1.9 min.", "PBEsol+U search for the lowest filling of the orbitals (22 atoms, 4 k-points, spin-polarised, light settings): 9.5 min on 4 vCPUs (Intel Xeon).", "r²SCAN+rVV10 single point with independent-particle optics (22 atoms, 160 k-points, 226 bands, k·p interpolation between the k-points, spin-polarised): 4.1 min on 16 vCPUs (Intel Xeon).", "r²SCAN+rVV10 single point with independent-particle optics (22 atoms, 160 k-points, 1 k-point for the optics, 49 empty bands, spin-polarised): 2.6 min on 16 vCPUs (Intel Xeon).", "Together these used 4.5 vCPU-hours."]}}